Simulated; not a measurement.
{"formula": "Ca8In2Sn", "space_group": "C2/m", "property": "magnetic moments under pressure", "method": {"name": "r²SCAN, from cells of slightly less and more volume with the shape and atoms relaxed, at 0 K", "program": "dft", "known_error": "In our tests of r²SCAN on three strongly magnetic metals, the net moment's fall with pressure was within 12% of the measured one in two of them, but three times too small in YFe₂, and in 29 crystals whose d ln m/d ln V was 1 or more, another meta-GGA found no magnetic order in half, and typically differed by a factor of two in the rest."}, "notes": ["The values leave out spin–orbit coupling."], "caution": "The crystal's structure or ground state is in some doubt; see the notes after the results.", "structure": {"cell": {"a": 18.838, "b": 5.443, "c": 7.688, "beta": 111.59}, "sites": [["Ca", "4i", 0.099, 0, 0.4442], ["Ca", "4i", 0.1656, 0, 0.9477], ["Ca", "4i", 0.3007, 0, 0.7084], ["Ca", "4i", 0.4768, 0, 0.2216], ["In", "4i", 0.3218, 0, 0.312], ["Sn", "2a", 0, 0, 0]], "relaxed_in": "r²SCAN", "starting_structure": "a calculated one from the Alexandria database"}, "values": {"log_moment_slope_with_log_volume": 1.61, "hydrostatic_bulk_modulus_GPa": 26.9}, "ground_state": {"method": "r²SCAN", "program": "dft", "energy_above_hull_meV_per_atom": 28, "magnetic_order": "ferromagnetic", "kind_of_order_is_decided_in_this_method": false}, "notes_on_the_results": {"notes": ["With 2% less and more volume (steps of 0.02 in ln V), and the shape and atoms relaxed, in the same magnetic order, the pressure changes by +0.56 and −0.52 GPa, which is a bulk modulus of 26.9 GPa. Each 1% of volume changes a by 0.45%, b by 0.24% and c by 0.24%, and the angles too.", "The integral of the spin density's size, which is 0.17 μB per atom, changes by −3.32% when squeezed and by +3.12% when stretched, so d ln m/d ln V is 1.61. The net moment changes by −0.026 and +0.024 μB per formula unit.", "The remaining notes are on the crystal's structure and ground state.", "The magnetic order is undecided, since a rougher run with opposed spins, which are slight within the atomic spheres, ended near or below parallel spins and wasn't followed up. DFT often gives a metal weak moments that the real one lacks, so this one's may not be real."]}, "run_times": {"this_property": ["r²SCAN relaxation in a fixed cell, 7 runs (11 atoms, 243 k-points, spin-polarised): from 36 s (1 step) to 90 s (3 steps) on 16 vCPUs (AMD EPYC), summing to 7.8 min."]}}